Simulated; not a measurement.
{"formula": "YPt2Al3", "space_group": "C2/m", "property": "Bader charges", "method": {"name": "r²SCAN, with Bader's analysis of the density", "program": "our DFT code", "known_error": "In our tests on over 100 crystals, our DFT code's and VASP's mean charges of an element differed by 0.01 e in the median, and by about 0.3 e at most, in perchlorates, where our DFT code's match a calculation with all the electrons."}, "notes": ["Sites are numbered by element in the order of the structure's list, and are given only where an element's atoms differ by 0.05 e or more.", "A Bader charge is not an oxidation state: in a salt it's usually smaller, and in an alloy it also counts how the atoms share the space.", "Our own script averages the atoms' charges, and gives any maximum of the density on a bond between two like atoms of a non-metal or metalloid to those atoms.", "Electrons between the atoms, as in an electride, count as an atom's unless the density has a maximum there.", "The values leave out spin–orbit coupling."], "structure": {"cell": {"a": 16.499, "b": 4.113, "c": 9.975, "beta": 107.15}, "sites": [["Y", "2a", 0, 0, 0], ["Y", "4i", 0.1563, 0, 0.7049], ["Pt", "4i", 0.1986, 0, 0.1286], ["Pt", "4i", 0.3606, 0, 0.5475], ["Pt", "4i", 0.4751, 0, 0.2206], ["Al", "2d", 0, 0.5, 0.5], ["Al", "4i", 0.0434, 0, 0.3529], ["Al", "4i", 0.2162, 0, 0.391], ["Al", "4i", 0.3285, 0, 0.0384], ["Al", "4i", 0.3709, 0, 0.7995]], "relaxed_in": "r²SCAN", "starting_structure": "a calculated one from the Alexandria database"}, "values": {"mean_charges_e": {"Y": 1.81, "Pt": -3.54, "Al": 1.76}, "charges_of_unlike_sites_e": {"Pt1": -3.64, "Pt2": -3.87, "Pt3": -3.1, "Al1": 1.56, "Al2": 1.64, "Al3": 1.95, "Al4": 1.74, "Al5": 1.79}, "mean_basin_volumes_Å3": {"Y": 15.6, "Pt": 34.5, "Al": 7.7}}, "ground_state": {"method": "r²SCAN", "program": "our DFT code", "energy_above_hull_meV_per_atom": 34, "magnetic_order": "none"}, "notes_on_the_results": {"notes": ["The remaining notes are on the crystal's structure and ground state.", "Another structure of this formula, one built by analogy with a form of YNi₂Al₃, in space group P6/mmm, lies 12 meV per atom below the crystal."]}, "run_times": {"this_property": ["Our DFT code, r²SCAN single point with Bader charges (18 atoms, 288 k-points): 32 s on 16 vCPUs (AMD EPYC)."]}}